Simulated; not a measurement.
{"formula": "Ba6Zn6HfS14", "space_group": "I4/mcm", "property": "electric field gradients and quadrupole couplings", "method": {"name": "r²SCAN", "program": "dft", "known_error": "In our tests on 74 crystals, 83 quadrupole couplings of various elements lay typically 10% from the measured ones, and within 25% four times in five, though small ones can be far off."}, "notes": ["The gradients are for atoms at rest. Vzz is the tensor's principal value of largest size. A coupling is the size of eQVzz/h, for the isotope's tabulated quadrupole moment Q (Stone, IAEA, INDC(NDS)-0833, 2021). A site's number counts its element's sites in the structure's order.", "Spin–orbit coupling is left out, which can move the gradients at and beside Hf. In our tests it moved some heavy elements' by next to nothing, and Bi's in Bi₂Se₃ by over half.", "The remaining notes are on the crystal's structure and ground state.", "The gap in r²SCAN is typically 20 to 30% too narrow, by our tests.", "With spin–orbit coupling a gap in r²SCAN is usually too narrow, so it needn't be nearer the real one than the gap without."], "caution": "The crystal's structure or ground state is in some doubt; see the notes after the results.", "structure": {"cell": {"a": 16.4, "c": 9.85}, "sites": [["Ba", "8h", 0.2295, 0.7295, 0], ["Ba", "16j", 0.1975, 0, 0.25], ["Zn", "8h", 0.3827, 0.8827, 0], ["Zn", "16l", 0.0889, 0.5889, 0.1499], ["Hf", "4c", 0, 0, 0], ["S", "4a", 0, 0, 0.25], ["S", "4b", 0, 0.5, 0.25], ["S", "16k", 0.0155, 0.6721, 0], ["S", "16k", 0.1112, 0.1117, 0], ["S", "16l", 0.1678, 0.6678, 0.2916]], "relaxed_in": "r²SCAN", "starting_structure": "a guess, made by putting other elements into another crystal's structure, and relaxing or resizing it with learned potentials"}, "values": {"sites": {"Ba1": {"Vzz_1e21_V_per_m2": 3.81, "asymmetry": 0.77, "isotope": "137Ba", "quadrupole_coupling_size_MHz": 21.7, "highest_NQR_line_MHz": 11.9}, "Ba2": {"Vzz_1e21_V_per_m2": 6.18, "asymmetry": 0.79, "isotope": "137Ba", "quadrupole_coupling_size_MHz": 35.3, "highest_NQR_line_MHz": 19.4}, "Zn1": {"Vzz_1e21_V_per_m2": 4.55, "asymmetry": 0.33, "Vzz_axis": "at right angles to c", "isotope": "67Zn", "quadrupole_coupling_size_MHz": 13.4, "highest_NQR_line_MHz": 3.94}, "Zn2": {"Vzz_1e21_V_per_m2": -2.11, "asymmetry": 0.03, "Vzz_axis": "towards a neighbouring S", "isotope": "67Zn", "quadrupole_coupling_size_MHz": 6.23, "highest_NQR_line_MHz": 1.87}, "Hf": {"Vzz_1e21_V_per_m2": -0.14, "asymmetry": 0.0, "isotope": "177Hf", "quadrupole_coupling_size_MHz": 11.4, "highest_NQR_line_MHz": 2.44}, "S1": {"Vzz_1e21_V_per_m2": 0.68, "asymmetry": 0.0, "isotope": "33S", "quadrupole_coupling_size_MHz": 1.14, "highest_NQR_line_MHz": 0.571}, "S2": {"Vzz_1e21_V_per_m2": -5.55, "asymmetry": 0.0, "isotope": "33S", "quadrupole_coupling_size_MHz": 9.31, "highest_NQR_line_MHz": 4.65}, "S3": {"Vzz_1e21_V_per_m2": 2.97, "asymmetry": 0.64, "isotope": "33S", "quadrupole_coupling_size_MHz": 4.99, "highest_NQR_line_MHz": 2.66}, "S4": {"Vzz_1e21_V_per_m2": -2.07, "asymmetry": 0.03, "isotope": "33S", "quadrupole_coupling_size_MHz": 3.47, "highest_NQR_line_MHz": 1.73}, "S5": {"Vzz_1e21_V_per_m2": -5.29, "asymmetry": 0.78, "isotope": "33S", "quadrupole_coupling_size_MHz": 8.88, "highest_NQR_line_MHz": 4.87}}}, "ground_state": {"method": "r²SCAN", "program": "dft", "energy_above_hull_meV_per_atom": 3, "magnetic_order": "none"}, "notes_on_the_results": {"notes": ["The remaining notes are on the crystal's structure and ground state.", "The ground state's band edges weren't searched for again with spin–orbit coupling, so its gap with that may be too wide."]}, "run_times": {"this_property": ["r²SCAN single point with electric field gradients (54 atoms, 45 k-points): 53 s on 16 vCPUs (Intel Xeon)."]}}